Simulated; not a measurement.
{"formula": "BaSrZnWO6", "space_group": "F-43m", "property": "second-order optical susceptibility", "method": {"name": "r²SCAN perturbation theory to third order, for the electrons at low frequency with the ions held", "program": "The DFT code, with our own scripts for the figures over directions", "known_error": "In our tests on 17 crystals with gaps over 1.5 eV in r²SCAN, a main entry was typically 15% from the one measured with infrared light and at worst 3 times it, in NaNO₂, and small entries were far rougher."}, "notes": ["The response has local fields but no excitons, and keeps r²SCAN's own gap, which is about 3.6 eV on its k-mesh, though a mesh can miss the band edges.", "d is half of χ⁽²⁾, in Voigt's notation with x, y and z along a, b and c. Symmetry, and Kleinman's at low frequency, gives the entries that aren't listed, and all change sign in the inverted crystal.", "A powder's d is Kurtz and Perry's root mean square over orientations, which ignores phase matching. The largest d is a size, without its sign.", "Miller's ratio is the powder's d over the cube of the mean linear susceptibility.", "A direction in square brackets is a lattice vector's.", "r²SCAN can make the gap of an oxide of Zn far too narrow and the electrons' response too large, as in our tests it made ZnO's d₃₃ three times what Zu et al. (arXiv:2304.14532) measured.", "The values leave out spin–orbit coupling.", "The remaining notes are on the crystal's structure and ground state.", "In a wide-gap oxide of Ti, V, Nb, Ta, Mo or W, the gap in r²SCAN is typically 0 to 15% below the measured edge of absorption, by our tests."], "caution": "Some of these results are doubtful; see the notes after them.", "structure": {"cell": {"a": 8.039}, "sites": [["Ba", "4a", 0, 0, 0], ["Sr", "4b", 0.5, 0.5, 0.5], ["Zn", "4c", 0.25, 0.25, 0.25], ["W", "4d", 0.75, 0.75, 0.75], ["O", "24g", 0.5111, 0.25, 0.25]], "relaxed_in": "r²SCAN", "starting_structure": "a calculated one from the Materials Project"}, "values": {"powder_d_pm_per_V": 0.32, "largest_d_with_pump_and_harmonic_polarised_alike_pm_per_V": 0.43, "light_polarised_for_that_d": "along [111]", "d_pm_per_V": {"d14": -0.38}, "refractive_index": 2.113, "miller_ratio_pm_per_V": 0.008}, "ground_state": {"method": "r²SCAN", "program": "dft", "energy_above_hull_meV_per_atom": 13, "magnetic_order": "none"}, "notes_on_the_results": {"notes": ["A vibration at Γ is imaginary, at 67i cm⁻¹, so in r²SCAN the crystal would distort, unless zero-point motion or heat holds it. The values are for the structure as it stands."]}, "run_times": {"this_property": ["r²SCAN DFPT Raman tensors and χ⁽²⁾ with their ground state (10 atoms, 3×3×3 k-mesh, 4×4×4 k-mesh for the density and further k-points of its own for the field's response): 20 s on 16 vCPUs (AMD EPYC)."]}}